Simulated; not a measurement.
{"formula": "Sc3Co4Ga2", "space_group": "C2/m", "property": "electric field gradients and quadrupole couplings", "method": {"name": "r²SCAN", "program": "dft", "known_error": "In our tests on 74 crystals, none a known magnet or with a U, 83 quadrupole couplings lay typically 10% from the measured ones, but small ones can be far off, and in four salts with nearly degenerate d orbitals Fe's Mössbauer splittings were mostly 1.6 to 3 times too large."}, "notes": ["The gradients are for atoms at rest. Vzz is the tensor's principal value of largest size. A coupling is the size of eQVzz/h, for the isotope's tabulated quadrupole moment Q (Stone, IAEA, INDC(NDS)-0833, 2021). A site's number counts its element's sites in the structure's order.", "The gradients are those of the magnetic state, whose order, uneven filling of the orbitals or slight distortion can give a site a gradient or an asymmetry that the structure's symmetry forbids. Where it makes a site's atoms differ, the largest is given. An NQR line leaves out the hyperfine field of that order, which would split it.", "The remaining notes are on the crystal's structure and ground state.", "r²SCAN puts the magnetic metals Cr, Fe and Co too low in energy beside many of their compounds, so one that has been made can seem unstable, most of all where that element is among its competing phases.", "r²SCAN can give a metal moments that are too large, or that the real one lacks, and can choose the wrong order."], "caution": "Some of these results are doubtful; see the notes after them.", "structure": {"cell": {"a": 9.18, "b": 4.107, "c": 7.814, "beta": 101.47}, "sites": [["Sc", "2a", 0, 0, 0], ["Sc", "4i", 0.3785, 0, 0.6163], ["Co", "4i", 0.0846, 0, 0.6274], ["Co", "4i", 0.2521, 0, 0.9216], ["Ga", "4i", 0.3042, 0, 0.2394]], "relaxed_in": "r²SCAN", "starting_structure": "a calculated one from the Alexandria database"}, "values": {"sites": {"Sc1": {"Vzz_1e21_V_per_m2": -5.42, "asymmetry": 0.18, "isotope": "45Sc", "quadrupole_coupling_size_MHz": 28.8, "highest_NQR_line_MHz": 6.15}, "Sc2": {"Vzz_1e21_V_per_m2": 3.28, "asymmetry": 0.86, "isotope": "45Sc", "quadrupole_coupling_size_MHz": 17.4, "highest_NQR_line_MHz": 3.44}, "Co1": {"Vzz_1e21_V_per_m2": -3.59, "asymmetry": 0.16, "isotope": "59Co", "quadrupole_coupling_size_MHz": 36.5, "highest_NQR_line_MHz": 7.8}, "Co2": {"Vzz_1e21_V_per_m2": 5.53, "asymmetry": 0.26, "isotope": "59Co", "quadrupole_coupling_size_MHz": 56.2, "highest_NQR_line_MHz": 12.0}, "Ga": {"Vzz_1e21_V_per_m2": 10.6, "asymmetry": 0.24, "Vzz_axis": "at 86° to its shortest bond (to Co)", "isotope": "69Ga", "quadrupole_coupling_size_MHz": 44.0, "highest_NQR_line_MHz": 22.2}}}, "ground_state": {"method": "r²SCAN", "program": "dft", "energy_above_hull_meV_per_atom": 142, "magnetic_order": "ferromagnetic"}, "notes_on_the_results": {"notes": ["By Löwdin's projections, Ga's p orbital along the axis of Vzz holds 0.97 electrons, and the two across it 1.03 each on average. These counts move charge from anions to cations, so they compare only between sites with like neighbours, and to about 0.03 electron. In our tests an imbalance of under 0.2 electron followed the gradient poorly.", "At Sc1, Sc2, Co1 and Co2, a coarser mesh of k-points may change the gradient by up to a quarter, or by 0.04 × 10²¹ V/m² where it is small.", "Where the asymmetry is near 1, Vzz's sign and axis say little."]}, "run_times": {"this_property": ["r²SCAN single point with electric field gradients, 2 runs (9 atoms, spin-polarised): 3.3 min (1,470 k-points) and 5.1 min (2,880 k-points) on 16 vCPUs (Intel Xeon).", "r²SCAN single point (9 atoms, 768 k-points, spin-polarised): 61 s on 16 vCPUs (AMD EPYC).", "Together these used 2.5 vCPU-hours."]}}